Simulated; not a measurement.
{"formula": "SrPd2SnBi", "space_group": "P4/nmm", "property": "Mössbauer parameters", "of": {"nucleus": "119Sn"}, "method": {"name": "r²SCAN", "program": "dft", "known_error": "In our tests its isomer shifts missed 27 measured ones by 0.12 mm/s on average, and its splittings were typically a quarter off, and too large for tin(II)."}, "notes": ["The parameters are for atoms at rest. Velocities are for the γ ray of 23.87 keV. The splitting has the sign of eQVzz, for the excited level's tabulated quadrupole moment Q of −132 mb (Stone, IAEA, INDC(NDS)-0833, 2021).", "The isomer shift is against CaSnO₃ or SnO₂, from the density at the nucleus by a straight line that is fitted to the measured shifts of 27 sites. How well it ranks similar crystals hasn't been tested.", "Spin–orbit coupling is left out, which can move the gradients at and beside Sn and Bi. In our tests it moved some heavy elements' by next to nothing, and Bi's in Bi₂Se₃ by over half."], "structure": {"origin_choice": 2, "cell": {"a": 4.701, "c": 10.969}, "sites": [["Sr", "2c", 0.25, 0.25, 0.2446], ["Pd", "2a", 0.75, 0.25, 0], ["Pd", "2c", 0.25, 0.25, 0.6193], ["Sn", "2b", 0.75, 0.25, 0.5], ["Bi", "2c", 0.25, 0.25, 0.8687]], "relaxed_in": "r²SCAN", "starting_structure": "a calculated one from the Open Quantum Materials Database"}, "values": {"sites": {"Sn": {"isomer_shift_mm_per_s": 1.85, "quadrupole_splitting_mm_per_s": 0.87, "Vzz_1e21_V_per_m2": -10.5, "asymmetry": 0, "Vzz_axis": "along c"}}}, "ground_state": {"method": "r²SCAN", "program": "dft", "energy_above_hull_meV_per_atom": 38, "magnetic_order": "none"}, "notes_on_the_results": {"notes": ["By Löwdin's projections, Sn's valence shell holds 1.38 s and 2.74 p electrons, of which the p orbital along the axis of Vzz holds 1.05 electrons, and the two across it 0.85 each on average. These counts move charge from anions to cations, so they compare only between sites with like neighbours, and to about 0.03 electron. In our tests such counts followed large changes of a gradient, but not always those of about 10%. In a few test crystals an s electron was worth about +3.6 mm/s of shift, and a p electron −0.4."]}, "run_times": {"this_property": ["r²SCAN single point with electric field gradients, 2 runs (10 atoms): 13 s (768 k-points) and 20 s (1,620 k-points) on 16 vCPUs (AMD EPYC).", "r²SCAN single point (10 atoms, 384 k-points): 32 s on 4 vCPUs (AMD EPYC).", "Together these used 11 vCPU-minutes."]}}